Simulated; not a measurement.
{"formula": "W2TeSe3", "space_group": "P3m1", "property": "orbital make-up of the electronic states", "method": {"name": "r²SCAN+rVV10, with Löwdin's projections of the states", "program": "our DFT code", "known_error": "In our tests on 61 crystals, our DFT code and VASP agreed within 0.05 eV on a centre and 1 point on a share nine times in ten, but another choice of orbitals often changes a share by 10 to 60% of itself, and typically moves a centre by 0.1 eV, or by 0.3 for an early metal's d and 0.7 for a metal's p."}, "notes": ["Our DFT code projects the states on free atoms' orbitals, made orthogonal by Löwdin's method, and our own script averages over energy, so counts and shares are approximate.", "A shell's centre is the mean energy of the middle 80% of its filled states, over all its element's atoms, and its marks are the means around their 10% and 90% points. Its count includes its share of the bonds, so a formally empty shell has one too.", "Energies are from the valence-band top, and states are counted down to −17 eV. A shell may have gaps between its marks, so its centre is a mean and needn't be a level. Weight in a distant band can pull a mark far out, and the centre too.", "The shares of the highest filled and the lowest empty state are means over any states that are degenerate with them. Those within 0.3 eV can differ, since a flatter band nearby can outweigh that state.", "The rest of the states lies in shells that aren't named, such as most elements' outer s, or in no orbital, as between the atoms. Most metals' empty p shells aren't projected on, so their neighbours' counts and shares take in part of that weight.", "These states are calculated without spin–orbit coupling, which would split Se 4p, Te 5p and W 5d.", "The remaining notes are on the crystal's structure and ground state.", "Without spin–orbit coupling, a narrow gap in r²SCAN+rVV10 of a compound of Sb, Te, Hg or Tl can be too wide as well as too narrow."], "caution": "The crystal's structure or ground state is in some doubt; see the notes after the results.", "values": {"filled_shells": {"W 5d": {"electrons_per_atom": 5.0, "centre_eV": -3.08, "lower_mark_eV": null, "upper_mark_eV": -0.8}, "Te 5s": {"electrons_per_atom": 1.8, "centre_eV": -11.59, "lower_mark_eV": -13.2, "upper_mark_eV": -5.9}, "Te 5p": {"electrons_per_atom": 4.1, "centre_eV": -3.55, "lower_mark_eV": -6.5, "upper_mark_eV": -1.1}, "Se 4p": {"electrons_per_atom": 4.3, "centre_eV": -3.82, "lower_mark_eV": -6.1, "upper_mark_eV": -1.6}}, "shares_within_0.3_eV_of_the_valence_band_top_percent": {"W 5d": 63, "Se 4p": 28, "Te 5p": 3, "Te 5s": 1, "the rest": 6}, "shares_within_0.3_eV_of_the_conduction_band_bottom_percent": {"W 5d": 67, "Se 4p": 17, "Te 5p": 7, "Te 5s": 1, "the rest": 8}, "shares_of_the_highest_filled_state_percent": {"W 5d": 63, "Se 4p": 29, "Te 5s": 1, "Te 5p": 1, "the rest": 7}, "shares_of_the_lowest_empty_state_percent": {"W 5d": 83, "Se 4p": 6, "the rest": 12}}, "structure": {"cell": {"a": 3.356, "c": 13.418}, "sites": [["W", "1a", 0, 0, 0], ["W", "1b", "1/3", "2/3", 0.4844], ["Te", "1a", 0, 0, 0.6248], ["Se", "1a", 0, 0, 0.3627], ["Se", "1b", "1/3", "2/3", 0.1227], ["Se", "1b", "1/3", "2/3", 0.8774]], "relaxed_in": "r²SCAN+rVV10", "starting_structure": "a calculated one from the Alexandria database"}, "ground_state": {"method": "r²SCAN+rVV10", "program": "our DFT code", "energy_above_hull_meV_per_atom": 32, "magnetic_order": "none"}, "notes_on_the_results": {"notes": ["Part of W 5d lies far down, among the s bands, which pull its lower mark down to −7.8 eV, so that isn't given as a value.", "The remaining notes are on the crystal's structure and ground state.", "Learned potentials relaxed some other structures of this formula and put them higher, and DFT didn't calculate them, so one may still be lower."]}, "run_times": {"this_property": ["Our DFT code, r²SCAN+rVV10 single point with density of states (6 atoms, 300 k-points, 1,805-point k-mesh for the density of states): 17 s on 16 vCPUs (AMD EPYC)."]}}